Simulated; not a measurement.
{"formula": "Y2Ni2Sb", "space_group": "P4/mbm", "property": "Mössbauer parameters", "of": {"nucleus": "121Sb"}, "method": {"name": "r²SCAN", "program": "dft", "known_error": "In our tests its isomer shifts missed 16 measured ones by 0.5 mm/s on average, and its quadrupole couplings missed 83 measured ones of various elements, three of them Sb's, by 10% in the median."}, "notes": ["The parameters are for atoms at rest. Velocities are for the γ ray of 37.13 keV. The coupling is eQVzz, for the ground level's tabulated quadrupole moment Q of −543 mb (Stone, IAEA, INDC(NDS)-0833, 2021).", "The isomer shift is against InSb, from the density at the nucleus by a straight line that is fitted to the measured shifts of 16 sites. In our tests that line put InSb itself at +0.47 mm/s, and not at zero. How well it ranks similar crystals hasn't been tested.", "Spin–orbit coupling is left out, which can move the gradients at and beside Sb. In our tests it moved some heavy elements' by next to nothing, and Bi's in Bi₂Se₃ by over half."], "values": {"sites": {"Sb": {"isomer_shift_mm_per_s": 1.86, "quadrupole_coupling_mm_per_s": 7.89, "Vzz_1e21_V_per_m2": -18.0, "asymmetry": 0, "Vzz_axis": "along c"}}}, "structure": {"cell": {"a": 7.082, "c": 3.952}, "sites": [["Y", "4g", 0.1769, 0.6769, 0], ["Ni", "4h", 0.3806, 0.8806, 0.5], ["Sb", "2b", 0, 0, 0.5]], "relaxed_in": "r²SCAN", "starting_structure": "a calculated one from the Alexandria database"}, "ground_state": {"method": "r²SCAN", "program": "dft", "energy_above_hull_meV_per_atom": 141, "magnetic_order": "none"}, "notes_on_the_results": {"notes": ["By Löwdin's projections, Sb's valence shell holds 1.52 s and 3.85 p electrons, of which the p orbital along the axis of Vzz holds 1.35 electrons, and the two across it 1.25 each on average. These counts move charge from anions to cations, so they compare only between sites with like neighbours, and to about 0.03 electron. In our tests an imbalance of under 0.2 electron followed the gradient poorly. In a few test crystals an s electron was worth about −19 mm/s of shift, and a p electron +1."]}, "run_times": {"this_property": ["r²SCAN single point with electric field gradients, 2 runs (10 atoms): 10 s (980 k-points) and 19 s (1,920 k-points) on 16 vCPUs (AMD EPYC).", "r²SCAN single point (10 atoms, 448 k-points): 29 s on 4 vCPUs (AMD EPYC).", "Together these used 9.7 vCPU-minutes."]}}